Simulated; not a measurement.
{"formula": "C14H16AuS6", "space_group": "P-1", "property": "optical response and colour of a metal", "method": {"name": "r²SCAN+rVV10", "program": "dft", "known_error": "In our tests on 21 metals, its reflectance near 633 nm missed the measured one by 4 percentage points in the median, but by 19 to 28 in copper, TiN and AuAl₂, and in an earlier test by 38 in VN."}, "notes": ["The spectrum is that of independent particles, without local fields or spin–orbit coupling. The free electrons' damping isn't calculated, but taken as 0.1 eV. The transitions between bands are smeared by 0.1 eV, and their lifetimes, which would smooth peaks and dips, are left out.", "A reflectance is a flat surface's at normal incidence, and the colour is that of its mirror reflection in daylight. They and ε are means over polarisations. The film is free-standing and has that mean ε, and the sunlight is AM1.5G. The sphere is far smaller than the wavelength, and a value for a range is a mean over photon energy.", "The lowest plasmon is taken as the first energy at which ε₁ rises through zero with an ε₂ under 2, or under 5 if that zero is sharp. The strongest peak of energy loss can lie far higher."], "caution": "Some of these results are doubtful; see the notes after them.", "structure": {"cell": {"a": 6.016, "b": 7.336, "c": 10.321, "alpha": 99.57, "beta": 98.37, "gamma": 109.12}, "sites": [["Au", "1a", 0, 0, 0], ["C", "2i", 0.1667, 0.951, 0.3903], ["C", "2i", 0.2969, 0.5608, 0.5866], ["C", "2i", 0.3383, 0.9483, 0.3004], ["C", "2i", 0.3672, 0.9521, 0.8221], ["C", "2i", 0.3995, 0.1523, 0.8411], ["C", "2i", 0.5069, 0.6864, 0.7039], ["C", "2i", 0.4829, 0.1049, 0.2586], ["H", "2i", 0.0646, 0.0435, 0.3642], ["H", "2i", 0.0377, 0.8028, 0.3819], ["H", "2i", 0.1262, 0.5594, 0.6117], ["H", "2i", 0.262, 0.0111, 0.4959], ["H", "2i", 0.2904, 0.4081, 0.5624], ["H", "2i", 0.3145, 0.62, 0.4967], ["H", "2i", 0.3228, 0.3156, 0.3201], ["H", "2i", 0.488, 0.6218, 0.792], ["S", "2i", 0.1647, 0.7902, 0.8909], ["S", "2i", 0.2398, 0.2668, 0.9273], ["S", "2i", 0.3807, 0.7294, 0.2392]], "relaxed_in": "r²SCAN+rVV10", "starting_structure": "a measured one from the Crystallography Open Database"}, "values": {"unscreened_plasma_energy_of_free_electrons_eV": 1.01, "least_unscreened_plasma_energy_over_polarisations_eV": 0.1, "polarisation_of_plasmon_and_onset": "in the direction in which the crystal conducts best", "lowest_plasmon_eV": 0.52, "interband_onset_eV": 0.51, "width_of_clear_window_above_plasmon_eV": 0.0, "reflectance_percent": {"450 nm": 16, "550 nm": 13, "633 nm": 12, "650 nm": 11}, "permittivity_at_633_nm": {"ε1": 4.2, "ε2": 0.15}, "interband_ε2": {"0.5 eV": 0.57, "0.75 eV": 8.5, "1 eV": 0.44, "1.25 eV": 0.29, "1.5 eV": 0.63, "2 eV": 0.16, "3 eV": 0.54, "5 eV": 1.3}, "colour_CIELAB": {"L*": 43, "a*": 0, "b*": -7, "C*": 7}, "sunlight_absorbed_by_an_opaque_piece_percent": 84, "daylight_through_a_10_nm_film_percent": 95, "width_of_hyperbolic_range_eV": 0.33, "absorption_of_a_small_sphere_in_water_um2_per_um3": {"400 to 700 nm": 0.83, "700 to 1350 nm": 4.0}, "mean_interband_ε2_from_800_to_2500_nm": 2.3}, "ground_state": {"method": "r²SCAN+rVV10", "program": "dft", "energy_above_hull_meV_per_atom": 110, "magnetic_order": "none"}, "notes_on_the_results": {"notes": ["The free electrons' plasma energy is 1.01 eV (1.7 along a, 0.2 at 19° from b and 0.1 nearly perpendicular to the ab plane). The plasmon is given for light polarised in the direction in which the crystal conducts best. With the transitions between bands, the lowest plasmon lies at 0.52 eV, where that polarisation's ε₁ rises through zero and ε₂, with the free electrons' part, is 3.2. With such a loss a zero counts only if its width is under a fifth of its energy, and this one's width is 0.10 eV, which depends on the assumed damping.", "Up to 8 eV, the mean ε₂ of the transitions between bands has 5 peaks, of which the lowest in energy and the most prominent are 9.0 at 0.7 eV, 5.4 at 3.5 eV, 5.2 at 4.3 eV and 2.8 at 5.8 eV. For light polarised in the direction in which the crystal conducts best, the ε₂ of the transitions between bands first reaches 1 at 0.51 eV. It is over 1 at the plasmon, so no clear window, in which it would stay under 1, opens there.", "At 633 nm, depending on the polarisation, the reflectance runs from 6 to 15%, a contrast of 10 points by the unrounded values.", "Between 0.5 and 5 eV, a small sphere of it in water absorbs with its most prominent peak at 1.02 eV, where its cross-section for each volume is 38 μm² per μm³ and ε is −3.3 + 0.89i for the polarisation that absorbs most. The sphere's plasmon needs ε₁ near −3.5 and a small ε₂.", "From 0.3 eV, the lowest energy that is looked at, to 0.63 eV the crystal is hyperbolic: ε₁ is negative for one polarisation and positive for another, and in both larger in size than ε₂. The loss matters least at 0.41 eV, where ε is −10 + 3.9i at 16° from a and 4.8 + 0.05i at 37° from b. Its upper end is set by the negative ε₁, and just beyond it ε is −1.4 + 1.5i at 31° from a. The next widest such range is from 0.87 to 1.11 eV.", "Its free electrons move almost only along one direction. Such a metal often opens a gap by a Peierls distortion, which needs a larger cell or less symmetry than the relaxation allows.", "The remaining notes are on the crystal's structure and ground state.", "Its volume ends 6% smaller than in the measured structure from which it began. The calculation leaves out thermal and zero-point expansion.", "The ground state's Fermi level lies about 0.3 eV below a gap of about 0.4 eV, with 1 hole between them for every 37 atoms."]}, "run_times": {"this_property": ["r²SCAN+rVV10 single point with independent-particle optics (37 atoms, 168 k-points, 199 bands, k·p interpolation between the k-points): 60 s on 16 vCPUs (AMD EPYC)."]}}